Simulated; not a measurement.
{"formula": "LiAlSiO4·H2O", "space_group": "Pna2_1", "property": "piezoelectric response", "method": {"name": "r²SCAN, from the Berry phases and stresses of strained cells, the Born charges and the vibrations at Γ, at 0 K", "program": "dft", "known_error": "In our tests of r²SCAN on three crystals like wurtzite, d₃₃ was 2 to 20% from the measured one, and a soft crystal's coefficients, or those whose electrons' and atoms' parts largely cancel, can be much further off."}, "notes": ["The H nuclei's zero-point motion is left out, and can change the response greatly where a hydrogen bond is short or a group of atoms turns easily.", "The coefficients are the independent ones of one domain, in Voigt's notation, with x along a and y in the plane of a and b. e is for a held strain, and d for a free crystal. Both change sign in the inverted crystal.", "The remaining notes are on the crystal's structure and ground state.", "The gap in r²SCAN is typically 20 to 30% too narrow, by our tests."], "caution": "Some of these results are doubtful; see the notes after them.", "values": {"largest_longitudinal_e_C_per_m2": null, "largest_longitudinal_d_pC_per_N": null, "largest_shear_d_pC_per_N": null, "size_of_hydrostatic_d_pC_per_N": null, "largest_longitudinal_g_mV_m_per_N": null, "largest_thickness_coupling_k2_percent": null, "largest_shear_thickness_coupling_k2_percent": null, "largest_clamped_film_e31f_C_per_m2": null, "largest_harvesting_figure_GPa": null, "e_C_per_m2": null, "d_pC_per_N": null}, "structure": {"cell": {"a": 10.466, "b": 8.123, "c": 4.961}, "sites": [["Li", "4a", 0.1908, 0.1859, 0], ["Al", "4a", 0.1548, 0.5853, 0.0062], ["H", "4a", 0.0188, 0.9529, 0.6235], ["H", "4a", 0.0254, 0.8307, 0.3738], ["Si", "4a", 0.1441, 0.3752, 0.5073], ["O", "4a", 0.0234, 0.0816, -0.0418], ["O", "4a", 0.0041, 0.6662, 0.0691], ["O", "4a", 0.1725, 0.399, 0.1866], ["O", "4a", 0.1839, 0.5449, 0.6639], ["O", "4a", 0.2306, 0.2247, 0.6223]], "relaxed_in": "r²SCAN", "starting_structure": "a calculated one from the Materials Project"}, "ground_state": {"method": "r²SCAN", "program": "dft", "energy_above_hull_meV_per_atom": 5, "magnetic_order": "none"}, "notes_on_the_results": {"notes": ["The numbers that follow are only as calculated, and are too unsure to count as results. A small error in the forces would change the coefficients e by more than a quarter, through several vibrations together.", "Piezoelectric stress coefficients, with x along a and y in the plane of a and b: e₁₅ = 0.11, e₂₄ = 0.27, e₃₁ = −0.33, e₃₂ = −0.31 and e₃₃ = −1.02 C/m². Strain coefficients, for a free crystal, as calculated but too unsure to count: d₁₅ = 3.8, d₂₄ = 5.2, d₃₁ = −0.1, d₃₂ = −0.6 and d₃₃ = −8.3 pC/N.", "Elastic constants, with the atoms free and no field: C₁₁ = 110, C₁₂ = 61.4, C₁₃ = 32.8, C₂₂ = 92.4, C₂₃ = 29.2, C₃₃ = 119, C₄₄ = 52.5, C₅₅ = 27.8 and C₆₆ = 40.6 GPa.", "The longitudinal e is largest in size along c, at −1.02 C/m². Of that, +0.20 comes from the electrons with the atoms held, and −1.22 from the atoms' shifts.", "The coupling k² of a plate's longitudinal thickness vibration is too unsure to count as a result, since a strain or a vibration is so soft that a small error in its stiffness would change it by more than a quarter. A shear thickness vibration's k² is up to 3.5%, with the normal along (x, y, z) = (0.00, 0.53, 0.85). Its motion is along (x, y, z) = (0.00, 0.87, −0.50), with an e of 0.31 C/m² in size and a stiffness at zero field of 41.1 GPa. The static permittivity along that normal is 7.3.", "In a film that its substrate holds in the plane, the transverse coefficient e₃₁,f, which is the charge on its faces for a stretch in the plane, is up to 0.65 C/m² in size, with the film's normal along (x, y, z) = (0.00, 0.81, 0.59). With that normal, e₃₁,f is −0.65 C/m² for a stretch along (x, y, z) = (0.00, −0.59, 0.81), against −0.20 for one across that. Of the −0.65, +0.19 comes from the electrons with the atoms held, and −0.84 from the atoms' shifts. Its square over the permittivity is too unsure to count as a result, since a small error in the forces would change that by more than a quarter.", "The strain coefficients d are too unsure to count one by one, since together they would change by more than a quarter with C₁₁, C₂₂, … C₆₆ each 1 GPa stiffer and the vibrations stiffer by their likely error. Most of that change comes from the vibrations, the lowest of which is at 53 cm⁻¹. The largest longitudinal d is less sensitive, and is 8.3 pC/N in size, with the field along c. A plate's largest voltage coefficient g is less sensitive, and is 105 mV m/N in size, with the field along c. The largest shear coefficient is less sensitive, and is 7.1 pC/N in size, with the field along (x, y, z) = (0.53, 0.00, 0.85). The hydrostatic coefficient is too unsure to count as a result, since a small error in the forces would change it by more than a quarter. The least principal strain coefficient for a field along the polar axis is too unsure to count as a result, since a small error in the forces would change it by more than a quarter.", "Those oversensitive figures came out as follows: the longitudinal k² 10.9%, e₃₁,f²/ε 7.4 GPa, the hydrostatic coefficient 9.1 pC/N and the least principal strain coefficient 0.1 pC/N."]}, "run_times": {"this_property": ["r²SCAN DFPT Γ-point phonons, permittivity and Born charges with their ground state (40 atoms, 24 k-points, further k-points of its own for the field's response): 67 s on 16 vCPUs (AMD EPYC).", "r²SCAN single point with Berry-phase polarisation (40 atoms, 45 k-points): 31 s on 4 vCPUs (Intel Xeon).", "r²SCAN single point with Berry-phase polarisation, 6 runs (40 atoms, 45 k-points): 11 to 26 s each on 16 vCPUs (Intel Xeon), summing to 1.7 min.", "Together these used 48 vCPU-minutes."]}}